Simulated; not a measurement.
{"formula": "TiRhIr4", "space_group": "Cmmm", "property": "relaxed structure and formation energy", "method": {"name": "r²SCAN", "program": "dft", "known_error": "On alloys and other crystals with few anions or none in our tests, it missed measured formation enthalpies by 0.05 eV per atom and volumes by 1.5% on average. Its competing phases and elements may have used any of our builds. Put on one zero, their energies agreed within 0.13 meV per atom in nine of ten, but about one magnetic run in fifty ended in another state."}, "notes": ["A learned potential took the relaxation's first steps, and DFT finished it. No distortion of lower symmetry was looked for, except any that an order of spins or orbitals brings, so the crystal may be unstable against one.", "The values with spin–orbit coupling rest on a further run, with no atom moved. All the others leave it out.", "The hull is built from a list of measured and predicted phases of these elements, in the same method. Most of those were relaxed by a learned potential and then loosely by DFT, which in a few left the potential's cell as it was.", "In our tests the cohesive energies of 22 transition metals missed by 0.4 eV per atom on average, and a compound carries its elements' errors in proportion.", "The states at the Fermi level are averaged over about 0.1 eV.", "A label such as Ir1 counts that element's sites, in the structure's order.", "The formation energy is relative to ω-Ti (lower in r²SCAN than its usual form), fcc Rh and fcc Ir.", "Our list of phases has no other structure of this formula, so none was compared."], "structure": {"cell": {"a": 3.831, "b": 11.6, "c": 3.84}, "sites": [["Ti", "2a", 0, 0, 0], ["Rh", "2c", 0.5, 0, 0.5], ["Ir", "4i", 0, 0.3358, 0], ["Ir", "4j", 0, 0.169, 0.5]], "relaxed_in": "r²SCAN", "before_relaxation": {"source": "a calculated one from the Alexandria database", "space_group": "Cmmm", "cell": {"a": 3.859, "b": 11.701, "c": 3.865}, "sites": [["Ti", "2a", 0, 0, 0], ["Rh", "2c", 0.5, 0, 0.5], ["Ir", "4i", 0, 0.3356, 0], ["Ir", "4j", 0, 0.1689, 0.5]]}}, "values": {"formation_energy_eV_per_atom": -0.474, "energy_above_hull_meV_per_atom": 57, "cohesive_energy_eV_per_atom": 6.91, "band_gap_eV": 0.0, "states_at_fermi_level_per_eV_per_atom": 0.87, "unenhanced_sommerfeld_coefficient_mJ_per_K2_per_mol_of_atoms": 2.04, "density_g_per_cm3": 17.9, "volume_Å3_per_atom": 14.22, "magnetic_order": "none", "formation_energy_with_spin_orbit_eV_per_atom": -0.477, "band_gap_with_spin_orbit_eV": 0.0, "states_at_fermi_level_with_spin_orbit_per_eV_per_atom": 0.85, "dimensions_of_bonding": 3, "is_polar": false, "nearest_neighbours_Å": {"Ir–Ir": 2.68, "Rh–Ir": 2.7, "Ti–Ir": 2.7}, "neighbours": {"Ti": "8 Ir (4 at 2.70 and 4 at 2.74 Å) and 4 Rh at 2.71 Å [cuboctahedron]", "Rh": "8 Ir (4 at 2.70 and 4 at 2.74 Å) and 4 Ti at 2.71 Å [cuboctahedron]", "Ir1": "2 Ti at 2.70 Å, 2 Rh at 2.70 Å and 8 Ir (4 at 2.71, 2 at 2.73 and 2 at 2.76 Å) [cuboctahedron]", "Ir2": "8 Ir (2 at 2.68, 4 at 2.71 and 2 at 2.73 Å), 2 Rh at 2.74 Å and 2 Ti at 2.74 Å [cuboctahedron]"}, "shortest_distances_of_other_pairs_Å": {"Ti–Ti": 3.83, "Rh–Rh": 3.83}, "lowest_mixture_of_other_formulas": [{"formula": "TiIr3", "space_group": "Pm-3m", "share_of_atoms": 0.583, "formation_energy_eV_per_atom": -0.782, "structure_is_from": "the Materials Project"}, {"formula": "Rh2Ir", "space_group": "Immm", "share_of_atoms": 0.25, "formation_energy_eV_per_atom": -0.025, "structure_is_from": "Alexandria"}, {"formula": "TiIr7", "space_group": "Fm-3m", "share_of_atoms": 0.167, "formation_energy_eV_per_atom": -0.409, "structure_is_from": "Alexandria"}], "energy_above_that_mixture_meV_per_atom": 57}, "notes_on_the_results": {"notes": ["No lower state came from starting with parallel or opposed spins."]}, "run_times": {"relaxation_and_ground_state": ["The learned potential PET-MAD, first guess at the structure, which DFT may not use (6 atoms): 14 s on 4 vCPUs (Intel Xeon).", "r²SCAN single point, 21 runs: from 7 s (6 atoms, 400 k-points, light settings) to 52 s (12 atoms, 200 k-points, spin-polarised, light settings) on 4 vCPUs (Intel Xeon), summing to 6.7 min.", "r²SCAN relaxation (6 atoms, 480 k-points, 5 steps): 21 s on 4 vCPUs (Intel Xeon).", "r²SCAN relaxation (6 atoms, 972 k-points, 5 steps): 6 s on 16 vCPUs (AMD EPYC).", "r²SCAN single point with band energies (6 atoms, 540 k-points, bands at 375 k-points): 13 s on 16 vCPUs (AMD EPYC).", "r²SCAN single point with density of states (6 atoms, 288 k-points, 2,304-point k-mesh for the density of states): 18 s on 4 vCPUs (Intel Xeon).", "r²SCAN+SOC single point with density of states (6 atoms, 288 k-points, 2,304-point k-mesh for the density of states): 11 s on 16 vCPUs (AMD EPYC).", "Together these used 38 vCPU-minutes."]}}